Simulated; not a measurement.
{"formula": "(NH4)3KCu2Cl8·4H2O", "space_group": "P-4", "property": "magnetic ordering temperature, exchange couplings and magnons", "method": {"name": "r²SCAN+U+rVV10 (U = 3 eV on Cu) fit to collinear orders' energies, with a classical Monte Carlo", "program": "The DFT code and UppASD 6.0.2", "known_error": "Our tests had too few crystals with such spins to give its error."}, "notes": ["These values belong to the calculated collinear order, which may well not be the real one, and another order would have others.", "The couplings are from the energies of collinear orders, with the relaxed crystal held. 14 runs were made, in cells of up to 76 atoms. The k-meshes have 12 to 27 points.", "The magnons are from linear spin-wave theory without anisotropy.", "Without a U, this fit gave KCuF₃ five times its measured temperature, so with spins on Cu its temperatures may be far too high.", "The Curie–Weiss temperature is much rougher than an ordering temperature, and can have the wrong sign where couplings compete.", "A coupling's neighbours are the number of such pairs that an atom of its first site has, on average.", "With the same couplings, quantum spins S would have mean-field and Curie–Weiss temperatures (S + 1)/S times as large as these classical ones.", "With a U the couplings and magnons may still be too strong. Classical spins order too low, which can hide that in the temperature.", "The remaining notes are on the crystal's structure and ground state.", "In our tests on ten oxides and oxychlorides of divalent Cu, the gap in r²SCAN with a U missed measured ones by 0.4 eV on average, and was from 1.0 too narrow to 0.4 too wide.", "r²SCAN+U+rVV10 can choose the wrong magnetic order, or give one to a crystal that really has none."], "caution": "The crystal's structure or ground state is in some doubt; see the notes after the results.", "structure": {"cell": {"a": 7.449, "c": 7.886}, "sites": [["K", "1a", 0, 0, 0], ["Cu", "2g", 0, 0.5, 0.2474], ["O", "2g", 0, 0.5, 0.0007], ["O", "2g", 0, 0.5, 0.4946], ["N", "1b", 0, 0, 0.5], ["N", "1c", 0.5, 0.5, 0], ["N", "1d", 0.5, 0.5, 0.5], ["H", "4h", 0.0786, 0.081, 0.5752], ["H", "4h", 0.0751, 0.4242, 0.5668], ["H", "4h", 0.0762, 0.4252, 0.9284], ["H", "4h", 0.4178, 0.4226, 0.5752], ["H", "4h", 0.4186, 0.4218, 0.9248], ["Cl", "4h", 0.2126, 0.281, 0.2462], ["Cl", "4h", 0.2246, 0.2743, 0.7498]], "relaxed_in": "r²SCAN+U+rVV10 (U = 3 eV on Cu)", "starting_structure": "a calculated one from the Materials Project"}, "values": {"curie_temperature_K": 2.0, "mean_field_temperature_K": 2.6, "curie_weiss_temperature_K": 2.6, "model_keeps_the_order": true, "magnon_bandwidth_meV": 2.4, "spin_wave_stiffness_meV_Å2": 10, "exchange_stiffness_pJ_per_m": 0.02, "mean_spins_with_what_they_induce_μB": {"Cu": 1.0}, "chief_couplings": [{"pair": "Cu–Cu", "distance_Å": 6.56, "neighbours": 4, "J_meV": 0.08}, {"pair": "Cu–Cu", "distance_Å": 6.6, "neighbours": 4, "J_meV": 0.07}, {"pair": "Cu–Cu", "distance_Å": 7.45, "neighbours": 2, "J_meV": 0.03}, {"pair": "Cu–Cu", "distance_Å": 7.45, "neighbours": 2, "J_meV": 0.02}]}, "ground_state": {"method": "r²SCAN+U+rVV10", "program": "dft", "energy_above_hull_meV_per_atom": 3, "magnetic_order": "ferromagnetic", "kind_of_order_is_decided_in_this_method": false}, "notes_on_the_results": {"notes": ["They are fitted to E = −Σ J e·e over pairs of unit vectors, so a positive J favours parallel spins. There are 5 couplings, out to 7.9 Å, which take in those of longer bonds. Of the couplings, 1 is too small to tell from none, and taken as none. The fit misses the energies by 0.00 meV per spin, where those energies span 0.59 meV per spin.", "All of one atom's couplings add up to: Cu +0.67 meV.", "In the model this order is stable against every small turn, so no spiral, canting or other order lies lower.", "The remaining notes are on the crystal's structure and ground state.", "The magnetic order is undecided, since the lowest states are too close to rank with confidence.", "The gap depends on the order: in r²SCAN+U+rVV10 and on the same k-points, another state, with opposed spins and no net moment, has a gap that is 0.10 eV wider."]}, "run_times": {"this_property": ["r²SCAN+U+rVV10 single point, 14 runs (spin-polarised): from 14 s (38 atoms, 3×3×3 k-mesh) to 88 s (76 atoms, 3×3×3 k-mesh) on 16 vCPUs (Intel Xeon), summing to 7.0 min.", "UppASD, classical Heisenberg Monte Carlo temperature scan with the model's ground state and spin waves (2 spins and 12 couplings per cell, supercells of some thousands of spins): 23 s on 16 vCPUs (Intel Xeon).", "Together these used 2.0 vCPU-hours."]}}